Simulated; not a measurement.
{"material": "amorphous SiO₂/largely crystalline HfO₂ with an oxide layer of 75% Rb and 25% Ti", "family": "dipole layers between amorphous silica and largely crystalline hafnia", "design": {"dopant": "Ti", "codopant": "Rb", "share": 75}, "added_cations_1e14_per_cm2": {"Rb": 5.44, "Ti": 1.81}, "method": "Learned potentials made this structure. NEP89 quenched the two films, and PET-MAD relaxed them, and then, with every mass set to 25 u, melted the middle of the stack at 5000 K, held it at 3200 K for 4.5 ps, cooled it to 1400 K in 9 ps and then to 100 K, and relaxed it. r²SCAN at 500 eV (PAW, Γ point, dipole correction) then relaxed it for up to 12 steps, towards 0.12 eV/Å. Atoms tagged 0 stayed where the potentials put them, and those tagged 2 moved as one body. The undoped stacks' and crystalline oxides' values were calculated beforehand in the DFT code, with the same PAW files. A threshold shift is the vacuum step of a blank, which is the same stack with a layer of HfO₂, less this stack's.", "check_against_measurements": "This method missed its check: for six elements, differences between mean shifts were 0.32 V off, where 0.25 was allowed and predicting no change gives 0.44. That supports a large change's direction, and not its size. The other quantities are unchecked. No measured shift was compared for Rb. Measured with Ti alone, in other stacks: about +0.25 V for 1 nm of its oxide (Maeng et al., Applied Physics Letters 96, 082905, 2010).", "limits": "There is no silicon channel, gate metal or fixed charge, and the layer was put at the interface by hand. The potentials have no explicit long-range electrostatics. PET-MAD's energies favour large dipoles more than r²SCAN's do, so it probably exaggerates differences between layers. The slab's free faces can set its gap. The melt's height is fixed by an assumed volume for each oxide, which the added thickness mostly repeats.", "note": "This is one small glass. Its step scatters from glass to glass by 0.6 to 1.2 V, depending on the layer, so only the mean of many is a prediction. A state's shares are as the DFT code divides it among the atoms, and another division would give other shares.", "zero_of_the_shifts": "The blank only adds HfO₂ to HfO₂, which should shift nothing, yet its vacuum step lies 0.26 ± 0.05 V from that of the stack with no layer, for an unknown cause. So the zero of these shifts is unsure by about that much, and those from the blank were mostly more negative than the measured ones.", "threshold_shift_of_all_cells_V": {"mean": -1.564, "standard_error": 0.106, "cells": 126, "mean_from_the_stack_with_no_layer": -1.302}, "r2SCAN": {"vacuum_step_hafnia_less_silica_eV": 0.119, "slab_gap_eV": 3.105, "highest_filled_state_shares": {"O": 0.95, "Si": 0.0, "Hf": 0.05, "Rb": 0.0, "Ti": 0.0}, "lowest_empty_state_shares": {"O": 0.21, "Si": 0.01, "Hf": 0.0, "Rb": 0.01, "Ti": 0.76}, "threshold_shift_V": -1.712, "largest_force_left_eV_per_angstrom": 0.839, "dopants": {"Rb": {"effective_coordination_number": 5.23, "oxygen_bond_angstrom": 2.875, "share_of_its_oxygens_on_Si": 0.62, "share_of_its_oxygens_on_Hf": 0.41}, "Ti": {"effective_coordination_number": 3.75, "oxygen_bond_angstrom": 1.835, "share_of_its_oxygens_on_Si": 0.29, "share_of_its_oxygens_on_Hf": 0.57}}, "Si_O_Si_bridges": 44, "oxygens_on_one_Si": 8, "O_O_bonds": 0}, "structure_from_the_learned_potentials": {"cell_angstrom": [10.5, 10.5, 29.0], "elements": "O O O Si O O Si O O Si Si Si O O Si Si O Si O Si O Si Si Si O O Si O Si O O O Si Si O O Si O O Si O O Si O O O O O O O O O O Si O Si Si O O Si O O O O O O O O Si O O O O O O O Hf Hf Hf Hf Hf Hf O Hf O Hf O O O O Hf O Hf O O O Hf O O Hf O O O O O O Hf Hf O O O O Hf Hf O O O O O O O O O O Hf O O O O O Hf Hf Hf Hf O Hf O Hf O O O O O Hf O Rb O Rb O Rb O O O Rb Rb O Rb Ti Ti", "tags": "100100001000001110111101111100100010100001000010111100110001100001110101211222212111111212221122221122111111212121212111212221212211222212121221111111111111111", "positions_angstrom": [[8.223, 8.864, 10.814], [1.394, 6.51, 7.286], [8.62, 4.161, 5.028], [0.784, 6.582, 10.749], [8.257, 10.079, 8.568], [5.277, 7.773, 5.5], [3.845, 8.242, 6.068], [9.301, 0.424, 6.466], [5.041, 8.321, 10.019], [4.896, 7.31, 8.778], [1.675, 0.043, 8.654], [8.517, 4.153, 8.156], [9.757, 8.275, 7.2], [2.667, 0.768, 7.617], [7.792, 10.214, 10.083], [6.752, 1.724, 10.746], [3.562, 9.254, 12.029], [6.628, 7.547, 6.354], [4.387, 5.898, 9.376], [1.998, 9.47, 11.538], [4.078, 2.148, 9.829], [7.726, 8.026, 12.109], [4.367, 3.67, 6.071], [4.75, 8.22, 11.612], [8.308, 1.131, 10.85], [10.181, 5.711, 11.542], [8.63, 5.146, 11.245], [4.665, 9.762, 18.359], [2.022, 5.938, 5.903], [6.277, 7.185, 7.921], [1.365, 7.971, 11.361], [3.202, 4.806, 5.936], [3.911, 0.792, 6.606], [8.727, 9.536, 7.117], [6.542, 2.623, 9.39], [3.847, 7.892, 7.672], [4.67, 6.611, 16.393], [3.892, 2.138, 5.648], [4.679, 3.568, 7.66], [0.535, 7.675, 8.006], [0.061, 2.708, 6.197], [8.287, 3.899, 12.137], [7.195, 4.681, 5.699], [7.486, 8.92, 6.286], [1.434, 8.998, 8.25], [0.747, 5.16, 5.186], [8.715, 8.445, 13.308], [3.81, 9.864, 5.825], [0.054, 7.017, 9.383], [6.244, 0.187, 10.287], [6.142, 8.416, 12.432], [3.08, 1.981, 12.432], [7.202, 4.192, 7.236], [10.064, 4.243, 5.848], [7.692, 6.455, 11.695], [3.674, 5.575, 10.799], [5.148, 2.332, 8.589], [7.341, 6.294, 5.637], [0.371, 0.977, 8.453], [4.148, 2.538, 11.445], [2.042, 10.435, 10.223], [2.702, 7.331, 5.314], [9.688, 4.899, 7.299], [8.979, 2.593, 8.273], [5.714, 4.137, 5.221], [2.071, 5.595, 10.592], [4.161, 4.201, 11.434], [8.446, 4.862, 9.618], [9.943, 1.676, 7.321], [4.179, 6.709, 11.868], [5.21, 1.019, 7.602], [1.034, 10.189, 12.601], [9.925, 0.858, 23.972], [1.783, 2.069, 18.014], [2.981, 9.661, 20.333], [1.176, 3.251, 21.956], [2.928, 4.668, 22.437], [1.176, 2.005, 23.544], [8.181, 7.25, 23.547], [9.766, 5.629, 18.483], [6.428, 4.669, 22.436], [8.262, 2.962, 19.782], [8.073, 1.514, 18.135], [8.126, 8.159, 19.859], [9.882, 4.353, 20.239], [3.004, 0.625, 18.76], [10.055, 7.145, 19.819], [8.187, 8.499, 21.964], [8.171, 4.294, 18.219], [1.177, 5.778, 22.157], [9.928, 9.914, 22.45], [1.179, 8.5, 21.964], [1.249, 3.089, 19.714], [7.889, 9.564, 18.434], [9.932, 8.546, 23.926], [2.927, 8.548, 23.92], [8.177, 2.003, 23.542], [2.925, 3.301, 23.912], [10.118, 6.236, 16.534], [6.426, 5.622, 18.536], [9.926, 3.299, 23.917], [4.676, 0.53, 22.153], [3.291, 5.727, 16.469], [6.351, 9.64, 20.37], [6.494, 1.878, 20.194], [1.621, 7.43, 17.972], [4.661, 8.316, 19.821], [2.927, 5.731, 18.549], [4.679, 5.782, 22.149], [8.079, 6.836, 18.297], [6.425, 3.3, 23.908], [2.889, 4.41, 20.266], [2.925, 9.916, 22.446], [6.359, 0.465, 18.807], [2.932, 6.106, 23.965], [6.506, 4.376, 20.252], [8.179, 0.526, 22.158], [10.049, 1.85, 19.687], [4.754, 7.777, 15.353], [1.243, 10.054, 18.564], [2.927, 0.86, 23.968], [9.816, 9.62, 20.24], [1.175, 0.528, 22.159], [4.674, 3.256, 21.953], [6.426, 9.917, 22.445], [4.768, 1.742, 18.294], [6.429, 6.106, 23.964], [6.331, 7.102, 20.043], [8.183, 3.251, 21.956], [8.18, 5.779, 22.153], [9.703, 0.132, 18.487], [4.713, 3.094, 19.875], [4.675, 2.006, 23.538], [4.68, 7.252, 23.543], [9.928, 6.104, 23.969], [9.928, 4.666, 22.441], [1.149, 4.689, 18.34], [1.179, 7.251, 23.548], [4.637, 4.523, 18.489], [6.43, 8.548, 23.917], [2.952, 7.144, 20.046], [4.678, 8.504, 21.961], [6.424, 0.859, 23.966], [1.261, 8.407, 19.802], [6.054, 5.694, 16.459], [7.468, 8.249, 15.875], [9.693, 0.413, 14.633], [0.327, 2.319, 11.532], [5.752, 2.222, 11.911], [5.945, 5.05, 13.507], [4.713, 7.061, 18.07], [9.93, 9.112, 17.064], [2.978, 1.889, 20.267], [3.475, 10.075, 14.705], [8.198, 2.762, 15.515], [0.908, 8.498, 14.858], [1.69, 3.776, 15.581], [10.25, 9.537, 13.827], [0.504, 7.82, 16.515]]}, "structure_after_r2SCAN": {"cell_angstrom": [10.5, 10.5, 29.0], "elements": "O O O Si O O Si O O Si Si Si O O Si Si O Si O Si O Si Si Si O O Si O Si O O O Si Si O O Si O O Si O O Si O O O O O O O O O O Si O Si Si O O Si O O O O O O O O Si O O O O O O O Hf Hf Hf Hf Hf Hf O Hf O Hf O O O O Hf O Hf O O O Hf O O Hf O O O O O O Hf Hf O O O O Hf Hf O O O O O O O O O O Hf O O O O O Hf Hf Hf Hf O Hf O Hf O O O O O Hf O Rb O Rb O Rb O O O Rb Rb O Rb Ti Ti", "tags": "100100001000001110111101111100100010100001000010111100110001100001110101211222212111111212221122221122111111212121212111212221212211222212121221111111111111111", "positions_angstrom": [[8.192, 8.829, 10.8], [1.394, 6.51, 7.286], [8.62, 4.161, 5.028], [0.775, 6.606, 10.748], [8.257, 10.079, 8.568], [5.277, 7.773, 5.5], [3.845, 8.242, 6.068], [9.301, 0.424, 6.466], [5.024, 8.32, 10.02], [4.896, 7.31, 8.778], [1.675, 0.043, 8.654], [8.517, 4.153, 8.156], [9.757, 8.275, 7.2], [2.667, 0.768, 7.617], [7.771, 10.186, 10.081], [6.727, 1.691, 10.735], [3.547, 9.239, 12.056], [6.628, 7.547, 6.354], [4.35, 5.905, 9.343], [1.961, 9.489, 11.632], [4.047, 2.092, 9.777], [7.696, 7.987, 12.092], [4.367, 3.67, 6.071], [4.722, 8.193, 11.613], [8.277, 1.088, 10.877], [10.151, 5.773, 11.549], [8.641, 5.15, 11.2], [4.505, 8.555, 17.748], [2.022, 5.938, 5.903], [6.277, 7.185, 7.921], [1.357, 7.996, 11.324], [3.202, 4.806, 5.936], [3.911, 0.792, 6.606], [8.727, 9.536, 7.117], [6.529, 2.63, 9.403], [3.847, 7.892, 7.672], [4.553, 5.362, 15.908], [3.892, 2.138, 5.648], [4.679, 3.568, 7.66], [0.535, 7.675, 8.006], [0.061, 2.708, 6.197], [8.344, 3.816, 11.972], [7.195, 4.681, 5.699], [7.486, 8.92, 6.286], [1.434, 8.998, 8.25], [0.747, 5.16, 5.186], [8.705, 8.358, 13.298], [3.81, 9.864, 5.825], [0.045, 7.013, 9.371], [6.222, 0.166, 10.232], [6.122, 8.404, 12.437], [2.967, 1.988, 12.329], [7.202, 4.192, 7.236], [10.064, 4.243, 5.848], [7.654, 6.415, 11.678], [3.641, 5.564, 10.767], [5.148, 2.332, 8.589], [7.341, 6.294, 5.637], [0.371, 0.977, 8.453], [4.087, 2.498, 11.383], [1.932, 10.433, 10.274], [2.702, 7.331, 5.314], [9.688, 4.899, 7.299], [8.979, 2.593, 8.273], [5.714, 4.137, 5.221], [2.034, 5.591, 10.581], [4.132, 4.155, 11.315], [8.448, 4.915, 9.574], [9.943, 1.676, 7.321], [4.143, 6.687, 11.835], [5.21, 1.019, 7.602], [1.017, 10.04, 12.834], [9.785, -0.354, 23.382], [1.703, 0.901, 17.459], [2.809, 8.465, 19.739], [1.036, 2.039, 21.366], [2.788, 3.456, 21.847], [1.036, 0.794, 22.953], [8.041, 6.038, 22.957], [9.656, 4.445, 17.963], [6.288, 3.457, 21.846], [8.125, 1.738, 19.209], [7.878, 0.376, 17.534], [8.022, 7.036, 19.247], [9.745, 3.129, 19.668], [2.854, -0.568, 18.228], [9.917, 5.944, 19.301], [8.047, 7.288, 21.374], [8.044, 3.131, 17.699], [1.037, 4.567, 21.566], [9.788, 8.702, 21.86], [1.039, 7.288, 21.373], [1.096, 1.883, 19.142], [7.748, 8.423, 17.756], [9.791, 7.335, 23.336], [2.787, 7.336, 23.33], [8.037, 0.791, 22.952], [2.785, 2.089, 23.322], [9.96, 4.899, 15.912], [6.307, 4.431, 18.05], [9.786, 2.087, 23.327], [4.536, -0.682, 21.563], [3.149, 4.538, 15.917], [6.232, 8.449, 19.751], [6.335, 0.677, 19.61], [1.42, 6.148, 17.431], [4.516, 7.122, 19.245], [2.776, 4.505, 18.016], [4.539, 4.571, 21.558], [7.958, 5.649, 17.76], [6.284, 2.088, 23.317], [2.753, 3.203, 19.692], [2.785, 8.705, 21.856], [6.217, -0.712, 18.205], [2.792, 4.894, 23.375], [6.361, 3.166, 19.688], [8.039, -0.686, 21.567], [9.912, 0.639, 18.986], [4.726, 6.545, 14.886], [1.122, 8.852, 17.866], [2.786, -0.352, 23.378], [9.692, 8.457, 19.542], [1.035, -0.684, 21.568], [4.534, 2.044, 21.363], [6.286, 8.705, 21.855], [4.596, 0.546, 17.705], [6.288, 4.894, 23.374], [6.201, 5.932, 19.481], [8.043, 2.039, 21.365], [8.039, 4.567, 21.563], [9.573, -1.004, 17.655], [4.562, 1.881, 19.302], [4.535, 0.794, 22.947], [4.54, 6.04, 22.953], [9.788, 4.892, 23.379], [9.788, 3.454, 21.851], [1.008, 3.478, 17.792], [1.039, 6.039, 22.958], [4.508, 3.326, 17.937], [6.29, 7.336, 23.327], [2.796, 5.966, 19.46], [4.538, 7.293, 21.371], [6.284, -0.352, 23.376], [1.065, 7.253, 19.198], [5.939, 4.446, 15.964], [7.4, 6.901, 15.43], [9.993, -0.43, 15.487], [0.333, 2.406, 11.279], [5.681, 2.152, 11.877], [6.024, 4.614, 13.24], [4.574, 5.846, 17.534], [9.77, 7.56, 16.608], [2.828, 0.683, 19.733], [3.585, 8.78, 14.99], [8.165, 2.173, 15.217], [0.938, 7.655, 14.48], [1.985, 2.271, 15.019], [10.355, 9.054, 14.064], [0.406, 6.444, 15.93]]}, "run_times": ["melt and quench of 2 cells with the learned potential PET-MAD, 64 runs (159 atoms): 2,963 to 5,869 s each on 4 vCPUs (AMD EPYC, Intel Xeon).", "r²SCAN relaxation, 126 runs (159 atoms): 98 to 1,283 s each on 16 vCPUs (AMD EPYC, Intel Xeon).", "HSE06 single point, 4 runs (159 atoms): 597 to 708 s each on 16 vCPUs (AMD EPYC)."]}